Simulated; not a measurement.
{"formula": "Ba3CuFe2O9", "space_group": "C2/m", "property": "relaxed structure and formation energy", "method": {"name": "r²SCAN+U (U = 3 eV on Cu and 2.5 eV on Fe)", "program": "dft", "known_error": "On oxides, oxysalts and halides of mono- and divalent Cu in our tests, each left out of the fit of its elements' energies, it missed measured formation enthalpies by 0.02 eV per atom on average. Its competing phases and elements may have used any of our builds. Put on one zero, their energies agreed within 0.13 meV per atom in nine of ten, but about one magnetic run in fifty ended in another state."}, "notes": ["A learned potential took the relaxation's first steps, and DFT finished it. No distortion of lower symmetry was looked for, except any that an order of spins or orbitals brings, so the crystal may be unstable against one.", "The hull is built from a list of measured and predicted phases of these elements, in the same method. Most of those were relaxed by a learned potential and then loosely by DFT, which in a few left the potential's cell as it was.", "The energies of the metals with a U, and of O₂, F₂ and Cl₂, each have a shift that is fitted to measured formation enthalpies.", "The states at the Fermi level are averaged over about 0.1 eV.", "A label such as Ba1 counts that element's sites, in the structure's order.", "The formation energy is relative to bcc Ba, Cu's fitted energy, Fe's fitted energy and O₂'s fitted energy.", "Our list of phases has no other structure of this formula, so none was compared.", "r²SCAN+U can choose the wrong magnetic order, or give one to a crystal that really has none.", "With a U, an order of the d orbitals can distort a crystal far more than it really does."], "caution": "Some of these results are doubtful; see the notes after them.", "structure": {"cell": {"a": 9.941, "b": 5.518, "c": 6.909, "beta": 93.38}, "sites": [["Ba", "2a", 0, 0, 0], ["Ba", "4i", 0.3315, 0, 0.6652], ["Cu", "2c", 0, 0, 0.5], ["Fe", "4i", 0.3373, 0, 0.167], ["O", "2b", 0, 0.5, 0], ["O", "4e", 0.25, 0.25, 0], ["O", "4i", 0.1929, 0, 0.3111], ["O", "8j", 0.0773, 0.2484, 0.6701]], "relaxed_in": "r²SCAN+U (U = 3 eV on Cu and 2.5 eV on Fe)", "before_relaxation": {"source": "a calculated one from the Alexandria database", "space_group": "P-3m1", "cell": {"a": 5.707, "c": 6.987}, "sites": [["Ba", "1a", 0, 0, 0], ["Ba", "2d", "1/3", "2/3", 0.3369], ["Cu", "1b", 0, 0, 0.5], ["Fe", "2d", "1/3", "2/3", 0.8321], ["O", "3e", 0.5, 0, 0], ["O", "6i", 0.1685, 0.8315, 0.6706]]}}, "values": {"formation_energy_eV_per_atom": -1.924, "energy_above_hull_meV_per_atom": 99, "band_gap_eV": 0.0, "states_at_fermi_level_per_eV_per_atom": 0.33, "unenhanced_sommerfeld_coefficient_mJ_per_K2_per_mol_of_atoms": 0.77, "density_g_per_cm3": 6.42, "volume_Å3_per_atom": 12.61, "magnetic_order": "ferromagnetic", "kind_of_order_is_decided_in_this_method": true, "net_moment_μB_per_formula_unit": 7.92, "dimensions_of_bonding": 3, "is_polar": false, "nearest_neighbours_Å": {"Fe–O": 1.79, "Cu–O": 1.93, "Ba–O": 2.74}, "neighbours": {"Ba1 and Ba2": "12 O at 2.74 to 2.89 Å [BaO₁₂ cuboctahedron]", "Cu": "6 O (4 at 1.93 and 2 at 2.38 Å) [CuO₆ octahedron, uneven bonds]", "Fe": "6 O at 1.79 to 2.04 Å [FeO₆ octahedron, uneven bonds]", "O1 and O2": "2 Fe at 1.97 to 2.04 Å (180° apart) and 4 Ba at 2.76 to 2.85 Å", "O3": "1 Fe at 1.79 Å, 1 Cu at 2.38 Å (Fe–O–Cu 180°) and 4 Ba (1 at 2.74, 2 at 2.78 and 1 at 2.79 Å)", "O4": "1 Cu at 1.93 Å, 1 Fe at 1.95 Å (Cu–O–Fe 177°) and 4 Ba (2 at 2.81, 1 at 2.88 and 1 at 2.89 Å)"}, "shortest_distances_of_other_pairs_Å": {"Ba–Cu": 3.42, "Ba–Fe": 3.43, "Ba–Ba": 3.87, "Cu–Fe": 3.88, "Fe–Fe": 3.93}, "lowest_mixture_of_other_formulas": [{"formula": "BaFeO3", "space_group": "R3m", "share_of_atoms": 0.667, "formation_energy_eV_per_atom": -2.208}, {"formula": "BaCu2O4", "space_group": "Cmmm", "share_of_atoms": 0.233, "formation_energy_eV_per_atom": -1.426, "structure_is_from": "our own calculations"}, {"formula": "BaO2", "space_group": "I4/mmm", "share_of_atoms": 0.1, "formation_energy_eV_per_atom": -2.186, "structure_is_from": "the Materials Project"}], "energy_above_that_mixture_meV_per_atom": 99}, "notes_on_the_results": {"notes": ["The crystal's relaxation began in space group P-3m1 with 15 atoms in the primitive cell, and didn't keep that symmetry.", "Through its 12 O, Ba1 shares faces with 6 Ba, 2 Cu and 6 Fe, and corners with 12 Ba. Through its 12 O, Ba2 shares faces with 6 Ba, 3 Cu and 5 Fe, and corners with 12 Ba. Through its 6 O, Cu shares faces with 8 Ba, and corners with 6 Fe. Through its 6 O, Fe shares faces with 8 Ba, and corners with 3 Cu and 3 Fe (Fe–O–Fe 180°).", "Occupations of the d shells' natural orbitals, out of 1 for each spin, with U = 3 eV on Cu and 2.5 eV on Fe: Cu, majority 1.00 × 3, 0.95, 0.88 and minority 0.99 × 3, 0.98, 0.43; Fe, majority 1.00 × 3, 0.87, 0.79 and minority 0.35, 0.28, 0.20 × 2, 0.19.", "The electrons with a U may settle in several states, and this is the lowest that a search found in this cell. The orbitals with a U have less symmetry than the starting structure, and the atoms were free to follow.", "The crystal comes out as a metal with its U, which suits insulators: a U favours moments, and an order of charges or orbitals that would open a gap can be missed."]}, "run_times": {"relaxation_and_ground_state": ["The learned potential PET-OMat, first guess at the structure, which DFT may not use (15 atoms): 9 s on 4 vCPUs (AMD EPYC).", "r²SCAN+U single point, 2 runs (15 atoms, 4×4×4 k-mesh, spin-polarised): 28 to 30 s each on 4 vCPUs (AMD EPYC).", "r²SCAN+U search for the lowest filling of the orbitals, 3 runs (15 atoms, 18 k-points, spin-polarised, light settings): 15 s to 2.3 min each on 4 vCPUs (AMD EPYC), summing to 4.0 min.", "r²SCAN+U single point, 18 runs (15 atoms): from 12 s (36 k-points, spin-polarised, light settings) to 85 s (4×4×4 k-mesh, spin-polarised) on 4 vCPUs (AMD EPYC), summing to 9.3 min.", "r²SCAN+U single point, 21 runs (spin-polarised): from 12 s (15 atoms, 144 k-points, light settings) to 62 s (30 atoms, 72 k-points, light settings) on 16 vCPUs (AMD EPYC), summing to 11 min.", "r²SCAN+U relaxation, 2 runs (15 atoms, spin-polarised): 38 s (240 k-points, 7 steps) and 45 s (288 k-points, 6 steps) on 16 vCPUs (AMD EPYC).", "r²SCAN+U single point with band energies (15 atoms, 480 k-points, bands at 320 k-points, spin-polarised): 68 s on 16 vCPUs (AMD EPYC).", "Together these used 4.6 vCPU-hours."]}}